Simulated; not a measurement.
{"formula": "LuCu4Al8", "space_group": "I4/mmm", "property": "relaxed structure and formation energy", "method": {"name": "r²SCAN", "program": "dft", "known_error": "On alloys and other crystals with few anions or none in our tests, it missed measured formation enthalpies by 0.05 eV per atom and volumes by 1.5% on average. Its competing phases and elements may have used one too. Put on one zero, their energies agreed within 0.13 meV per atom in nine of ten, but about one magnetic run in fifty ended in another state."}, "notes": ["A learned potential took the relaxation's first steps, and DFT finished it. No distortion of lower symmetry was looked for, except any that an order of spins or orbitals brings, so the crystal may be unstable against one.", "The hull is built from a list of measured and predicted phases of these elements, in the same method. Most of those were relaxed by a learned potential and then loosely by DFT, which in a few left the potential's cell as it was.", "In our tests the cohesive energies of 22 transition metals missed by 0.4 eV per atom on average, and a compound carries its elements' errors in proportion.", "The states at the Fermi level are averaged over about 0.1 eV.", "A label such as Al1 counts that element's sites, in the structure's order.", "The formation energy is relative to hcp Lu (ferromagnetic in r²SCAN, unlike the real metal; the moments lower it by about 25 meV per atom), fcc Cu and fcc Al.", "Our list of phases has no other structure of this formula, so none was compared."], "values": {"formation_energy_eV_per_atom": -0.319, "energy_above_hull_meV_per_atom": 3, "cohesive_energy_eV_per_atom": 4.06, "band_gap_eV": 0.0, "states_at_fermi_level_per_eV_per_atom": 0.26, "unenhanced_sommerfeld_coefficient_mJ_per_K2_per_mol_of_atoms": 0.6, "density_g_per_cm3": 5.58, "volume_Å3_per_atom": 14.77, "magnetic_order": "none", "dimensions_of_bonding": 3, "is_polar": false, "nearest_neighbours_Å": {"Cu–Al": 2.53, "Cu–Cu": 2.53, "Al–Al": 2.66, "Lu–Al": 3.03}, "neighbours": {"Lu": "12 Al (4 at 3.03 and 8 at 3.16 Å) and 8 Cu at 3.33 Å", "Cu": "2 Cu at 2.53 Å, 8 Al (4 at 2.53 and 4 at 2.66 Å) and 2 Lu at 3.33 Å [icosahedron]", "Al1": "9 Al (5 at 2.66 to 2.79 and 4 at 3.15 Å), 4 Cu at 2.66 Å and 1 Lu at 3.03 Å", "Al2": "4 Cu at 2.53 Å, 6 Al (2 at 2.68, 2 at 2.77 and 2 at 2.79 Å) and 2 Lu at 3.16 Å [distorted icosahedron]"}, "lowest_mixture_of_other_formulas": [{"formula": "LuCu5Al7", "space_group": "Imm2", "share_of_atoms": 0.5, "formation_energy_eV_per_atom": -0.36, "structure_is_by_analogy": true}, {"formula": "CuAl2", "space_group": "Fm-3m", "share_of_atoms": 0.346, "formation_energy_eV_per_atom": -0.211, "structure_is_from": "the Materials Project"}, {"formula": "LuAl3", "space_group": "Pm-3m", "share_of_atoms": 0.154, "formation_energy_eV_per_atom": -0.449, "structure_is_from": "the Materials Project"}], "energy_above_that_mixture_meV_per_atom": 3}, "structure": {"cell": {"a": 8.71, "c": 5.062}, "sites": [["Lu", "2a", 0, 0, 0], ["Cu", "8f", 0.25, 0.25, 0.25], ["Al", "8i", 0.3475, 0, 0], ["Al", "8j", 0.2824, 0.5, 0]], "relaxed_in": "r²SCAN", "before_relaxation": {"source": "a calculated one from the Materials Project", "space_group": "I4/mmm", "cell": {"a": 8.706, "c": 5.052}, "sites": [["Lu", "2a", 0, 0, 0], ["Cu", "8f", 0.25, 0.25, 0.25], ["Al", "8i", 0.3476, 0, 0], ["Al", "8j", 0.2824, 0.5, 0]]}}, "notes_on_the_results": {"notes": ["The relaxed crystal is itself among the listed phases, one from the Materials Project, and the Materials Project or the COD lists a sample in its space group.", "No lower state came from starting with parallel spins."]}, "run_times": {"relaxation_and_ground_state": ["r²SCAN single point, 5 runs (13 atoms): from 6 s (45 k-points, spin-polarised) to 28 s (160 k-points, spin-polarised, light settings) on 4 vCPUs, summing to 86 s.", "r²SCAN relaxation, 2 runs (13 atoms): 11 s (180 k-points, 5 steps) and 15 s (500 k-points, 4 steps) on 4 vCPUs (Intel Xeon 6975P-C).", "r²SCAN single point with band energies (13 atoms, 256 k-points, bands at 140 k-points): 12 s on 16 vCPUs (AMD EPYC).", "Together these used 11 vCPU-minutes."]}}